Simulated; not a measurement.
{"material": "amorphous B₇₆N₂₄ at 2.393 g/cm³", "family": "covalent amorphous films", "design": {"base": "B", "second": "N", "second_percent": 24, "third": null, "third_percent": 0, "fourth": null, "fourth_percent": 0, "packing": 81}, "nominal_atomic_percent": {"B": 76.0, "N": 24.0}, "method": "One cell of this glass, which learned potentials quenched from the melt and DFT then relaxed. One cell's values scatter about the glass's. Springs hindered gas molecules from forming while it was hot, and where there is Si they also hinder any O from bonding to C or H. The density is an input. So fast a quench leaves far more dangling bonds than a real film has, and the composition may really crystallise or unmix. VASP then calculated the cells in r²SCAN+rVV10 at one k-point, without spin. A cell counts as relaxed if no force is over 0.15 eV/Å. A learned potential proposes how the ions follow a strain or a field, and directions in which it slides are pinned. That can leave one cell's modulus a fifth too high. The moduli are Voigt's averages, an upper bound. Neighbours are counted within 0.4 Å of the sum of their covalent radii but not across four-membered rings, and their means are over the atoms other than hydrogen. The mean bond length averages each kind of bond's median, and leaves out bonds to hydrogen. The formation energy is from the elements' crystals and molecules, whose runs had their own cutoff and k-meshes, with no correction. The electrons' responses are plain r²SCAN's. The spectrum is of independent electrons on a finer mesh, with the empty bands raised by HSE06's shift. The index is at 633 nm, from ε∞ in a finite field, with that spectrum's dispersion. A defect's absorption can pull a cell's index below √ε∞.", "check_against_measurements": {"summary": "Against measurements on deposited films, at their measured densities, this method's mean error, and its root-mean-square error in a change, were: Young's modulus 15% high and 31% (9 cases, and 4 with no value); index 31% high and 76% (10 cases, and 7 with no value); dielectric constant κ 4% low and 23% (13 cases, and 1 with no value). Over amorphous materials of all sorts, they were 1% high and 2% for 50 bond lengths, and 1% high and 13% for 53 coordination numbers. The index did no better than predicting no change. No formation energy or thermal conductivity was compared.", "properties": {"Young's modulus": {"bar": "missed, with an error in a change of 31%, against a bar of 22% and 143% for predicting no change", "least_change_taken_as_resolved": "37%"}, "dielectric constant κ": {"bar": "missed, with an error in a change of 23%, against a bar of 15% and 40% for predicting no change", "least_change_taken_as_resolved": "27%"}, "mean bond length": {"bar": "missed, with an error in a change of 2.7% among films, against a bar of 2% and 22% for predicting no change", "least_change_taken_as_resolved": "4%"}, "mean coordination number": {"bar": "missed, with an error in a change of 13% (15% among films), against a bar of 10% and 69% for predicting no change", "least_change_taken_as_resolved": "17%"}}, "failed": {"refractive index": "an error in a change of 76%, against a bar of 3.5% and 18% for predicting no change"}}, "atoms_in_the_cell": {"B": 76, "N": 24}, "density_g_per_cm3": 2.393, "youngs_modulus_gpa": 324.421, "mean_coordination": 4.6, "mean_bond_length_angstrom": 1.691, "formation_energy_ev_per_atom": -0.269, "pressure_gpa": -5.064, "bulk_modulus_gpa": 179.821, "shear_modulus_gpa": 135.253, "hse06_gap_between_levels_at_gamma_ev": 0.769, "failures": ["It gave no response to a field. Its ε∞ was very uneven or far too large, as a level in the gap can make it, and is left out."], "structure_from_the_learned_potential": {"cubic_cell_side_angstrom": 9.296, "positions_angstrom": {"B": [[7.197, 3.032, 8.611], [6.864, 4.442, 1.904], [9.106, 4.703, 6.426], [0.931, 8.097, 7.156], [7.994, 3.256, 4.349], [8.784, 1.699, 6.643], [5.833, 3.986, 8.913], [5.799, 0.751, 0.476], [0.106, 7.801, 1.96], [5.781, 3.085, 2.499], [2.805, 4.781, 2.799], [0.511, 6.85, 0.301], [6.138, 5.186, 6.413], [3.574, 5.837, 4.461], [7.828, 0.389, 7.408], [7.86, 4.725, 3.458], [8.084, 7.723, 0.605], [6.315, 7.023, 0.313], [8.947, 2.128, 0.753], [1.21, 0.259, 0.881], [7.84, 5.935, 6.568], [9.2, 2.035, 4.985], [3.879, 6.415, 2.544], [9.128, 5.115, 0.052], [1.29, 5.383, 1.035], [3.223, 3.672, 1.47], [3.001, 8.35, 4.784], [2.348, 1.504, 4.681], [5.956, 0.033, 2.006], [9.258, 5.866, 7.776], [5.506, 5.975, 1.517], [5.189, 6.389, 3.73], [1.724, 3.924, 4.853], [0.311, 0.792, 7.835], [0.262, 5.389, 3.647], [5.124, 4.1, 1.153], [4.932, 6.303, 7.151], [0.604, 9.008, 4.818], [9.029, 0.849, 2.791], [5.044, 6.081, 5.378], [8.831, 3.475, 9.15], [8.115, 3.083, 5.923], [5.489, 7.797, 7.938], [8.095, 7.139, 5.318], [0.706, 4.29, 8.007], [8.147, 0.029, 9.115], [7.495, 4.496, 0.34], [6.717, 5.882, 2.966], [2.711, 0.421, 8.245], [5.164, 0.252, 8.283], [6.036, 4.951, 4.412], [5.46, 7.721, 4.952], [1.281, 6.579, 5.221], [6.897, 1.228, 8.64], [8.883, 3.145, 7.459], [4.362, 2.509, 1.348], [3.47, 8.37, 1.035], [8.308, 6.53, 3.63], [7.143, 2.106, 7.108], [7.151, 0.058, 4.315], [6.862, 8.437, 6.859], [5.312, 1.47, 1.961], [7.593, 2.971, 2.756], [4.282, 2.512, 7.521], [6.498, 2.511, 4.274], [7.649, 7.586, 2.399], [2.388, 4.219, 8.357], [4.071, 3.233, 4.381], [1.559, 6.883, 1.905], [5.118, 8.436, 0.402], [6.633, 6.623, 7.61], [4.78, 0.828, 4.705], [7.754, 6.135, 8.915], [5.898, 3.32, 7.265], [3.873, 5.219, 1.364], [4.739, 4.691, 7.692]], "N": [[2.595, 4.785, 0.445], [5.44, 3.565, 4.036], [3.517, 3.746, 7.604], [6.91, 8.765, 2.874], [3.742, 1.874, 4.62], [8.789, 0.588, 4.263], [2.51, 9.277, 0.36], [0.591, 9.212, 2.141], [2.94, 7.453, 2.001], [1.553, 0.109, 7.388], [4.392, 8.736, 4.854], [2.584, 6.925, 4.846], [0.801, 5.091, 5.187], [3.062, 4.335, 4.336], [1.979, 0.095, 4.667], [6.878, 8.2, 5.337], [0.195, 0.935, 0.036], [8.534, 2.016, 2.113], [0.812, 7.051, 8.081], [1.387, 5.398, 2.566], [3.967, 1.102, 7.819], [6.169, 1.171, 4.618], [0.346, 7.761, 5.651], [1.349, 2.545, 4.801]]}}, "structure_relaxed_by_dft": {"cubic_cell_side_angstrom": 9.296, "positions_angstrom": {"B": [[7.171, 3.069, 8.631], [6.855, 4.441, 1.924], [9.095, 4.677, 6.417], [0.935, 8.092, 7.151], [7.966, 3.287, 4.345], [8.775, 1.686, 6.63], [5.788, 4.011, 8.875], [5.787, 0.826, 0.482], [0.114, 7.783, 2.011], [5.765, 3.095, 2.472], [2.793, 4.748, 2.796], [0.508, 6.842, 0.285], [6.191, 5.134, 6.385], [3.541, 5.844, 4.449], [7.887, 0.383, 7.427], [7.806, 4.721, 3.478], [8.135, 7.745, 0.617], [6.387, 7.074, 0.418], [8.932, 2.132, 0.731], [1.215, 0.237, 0.889], [7.8, 5.863, 6.569], [9.174, 2.018, 4.951], [3.877, 6.41, 2.551], [9.126, 5.106, 0.047], [1.294, 5.393, 1.006], [3.281, 3.716, 1.441], [2.98, 8.348, 4.762], [2.326, 1.494, 4.667], [5.912, 9.276, 1.989], [9.262, 5.85, 7.76], [5.582, 5.966, 1.556], [5.15, 6.352, 3.796], [1.703, 3.918, 4.846], [0.333, 0.799, 7.846], [0.235, 5.368, 3.645], [5.132, 4.115, 1.117], [4.995, 6.357, 7.096], [0.579, 9.002, 4.804], [8.998, 0.836, 2.765], [5.028, 6.071, 5.438], [8.792, 3.475, 9.119], [8.111, 3.037, 5.905], [5.548, 7.818, 7.958], [8.068, 7.143, 5.385], [0.707, 4.274, 8.01], [8.227, 0.02, 9.083], [7.492, 4.513, 0.368], [6.66, 5.869, 3.01], [2.717, 0.397, 8.253], [5.176, 0.271, 8.272], [6.076, 4.922, 4.47], [5.437, 7.725, 4.964], [1.254, 6.582, 5.222], [6.915, 1.244, 8.636], [8.936, 3.127, 7.42], [4.442, 2.551, 1.308], [3.484, 8.373, 1.047], [8.253, 6.495, 3.652], [7.175, 2.166, 7.166], [7.139, 0.061, 4.297], [6.87, 8.503, 6.857], [5.308, 1.451, 1.969], [7.532, 2.914, 2.732], [4.282, 2.515, 7.532], [6.467, 2.493, 4.259], [7.664, 7.598, 2.402], [2.39, 4.229, 8.335], [4.051, 3.222, 4.372], [1.54, 6.871, 1.92], [5.151, 8.482, 0.437], [6.708, 6.673, 7.643], [4.761, 0.822, 4.7], [7.751, 6.13, 8.972], [5.918, 3.346, 7.286], [3.893, 5.257, 1.354], [4.761, 4.682, 7.591]], "N": [[2.612, 4.809, 0.417], [5.422, 3.56, 4.038], [3.511, 3.765, 7.549], [6.92, 8.77, 2.855], [3.719, 1.869, 4.623], [8.77, 0.602, 4.251], [2.51, 9.237, 0.353], [0.589, 9.201, 2.15], [2.938, 7.448, 2.021], [1.554, 0.097, 7.382], [4.372, 8.726, 4.846], [2.563, 6.917, 4.841], [0.787, 5.086, 5.183], [3.046, 4.34, 4.331], [1.953, 0.089, 4.661], [6.861, 8.203, 5.342], [0.25, 0.966, 0.043], [8.524, 2.013, 2.096], [0.811, 7.029, 8.051], [1.368, 5.359, 2.561], [3.973, 1.098, 7.822], [6.152, 1.16, 4.621], [0.308, 7.757, 5.638], [1.32, 2.541, 4.766]]}}, "run_times": ["melt and quenches on learned NEPs in LAMMPS, and an anneal on PET-MAD-S 1.6, 6 runs (100 atoms): 3,019 to 3,455 s each on 4 vCPUs (Intel Xeon).", "r²SCAN+rVV10 relaxation in VASP, 5 runs (100 atoms): 280 to 943 s each on 16 vCPUs (AMD EPYC, Intel Xeon).", "r²SCAN response to a field in VASP, with no result: 4,166 s on 16 vCPUs (AMD EPYC).", "r²SCAN+rVV10 elastic constants in VASP, 4 runs (100 atoms): 737 to 1,116 s each on 16 vCPUs (AMD EPYC).", "HSE06 levels in VASP, 2 runs (100 atoms): 65 to 125 s each on 16 vCPUs (AMD EPYC).", "r²SCAN optical spectrum in VASP, 2 runs (100 atoms): 190 to 654 s each on 16 vCPUs (AMD EPYC, Intel Xeon).", "r²SCAN response to a field in VASP (100 atoms): 644 s on 16 vCPUs (Intel Xeon).", "r²SCAN+rVV10 force constants in VASP (100 atoms): 594 s on 16 vCPUs (AMD EPYC)."]}